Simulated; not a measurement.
{"formula": "Y4MgS5", "space_group": "I4/m", "property": "plasma frequency and Fermi velocity", "method": {"name": "r²SCAN", "program": "The DFT code and BoltzTraP2 26.3.1", "known_error": "In our tests on 28 metals, its plasma frequencies missed the measured ones by 13% in the median and were mostly too high, most of all in the magnets Fe and FeSn, at 1.7 and 2.6 times the measured."}, "notes": ["BoltzTraP2 interpolated the bands from 395 irreducible k-points. The sums over the Fermi surface are at 300 K, without spin–orbit coupling. The plasma frequency is Drude's, unscreened. All electrons are taken to have one mean free path λ, which isn't calculated. Correlations that make electrons heavier are left out."], "values": {"plasma_frequency_eV": 4.15, "rms_fermi_velocity_1e5_m_per_s": 6.29, "resistivity_times_mean_free_path_1e-16_ohm_m2": 19.5, "lowest_plasma_frequency_eV": 3.54, "highest_plasma_frequency_eV": 5.16, "resistivity_times_mean_free_path_along_best_axis_1e-16_ohm_m2": 13.6, "resistivity_times_mean_free_path_along_worst_axis_1e-16_ohm_m2": 24.8}, "structure": {"cell": {"a": 8.65, "c": 5.488}, "sites": [["Y", "8h", 0.1973, 0.4021, 0], ["Mg", "2a", 0, 0, 0], ["S", "2b", 0, 0, 0.5], ["S", "8h", 0.0956, 0.7153, 0]], "relaxed_in": "r²SCAN", "starting_structure": "a calculated one from the Alexandria database"}, "ground_state": {"method": "r²SCAN", "program": "dft", "energy_above_hull_meV_per_atom": 55, "magnetic_order": "none"}, "notes_on_the_results": {"notes": ["The plasma frequency is 3.54 eV in the ab plane and 5.16 along c, with a root mean square of 4.15. On their own k-mesh, these sums have 0.34 states per eV and atom at the Fermi level.", "The resistivity times λ is 24.8 × 10⁻¹⁶ Ω m² in the ab plane and 13.6 along c, with a harmonic mean of 19.5."]}, "run_times": {"this_property": ["r²SCAN single point with band energies (10 atoms, 256 k-points, bands at 56 k-points): 18 s on 4 vCPUs (AMD EPYC).", "r²SCAN single point with band energies, 4 runs (10 atoms, 256 k-points): from 7 s (bands at 168 k-points) to 12 s (bands at 395 k-points) on 16 vCPUs, summing to 42 s.", "BoltzTraP2, band interpolation and Boltzmann transport, 3 runs (10 atoms, 5 bands): from 6 s (56 irreducible k-points) to 7 s (168 irreducible k-points) on 4 vCPUs (AMD EPYC), summing to 19 s.", "Together these used 14 vCPU-minutes."]}}